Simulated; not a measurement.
{"title": "Selective deposition: binding and first reactions of MoOCl₄ [tetrachlorooxomolybdenum] on amorphous SiO₂ with 4.1 OH per nm²", "notation": "A star marks what is bound to the surface.", "series": [{"series": "Selective deposition: MoOCl₄ [tetrachlorooxomolybdenum] on each surface", "what_changes": "the surface"}, {"series": "Selective deposition: each precursor on amorphous SiO₂ with 4.1 OH per nm²", "what_changes": "the precursor"}], "method": {"slab": "The slab was cut from a glass that the learned potential PET-MAD-S 1.6 quenched from the melt, and that r²SCAN+rVV10 relaxed to zero stress. Its lower part is held, and the cut bonds there are capped with H or OH. That potential chose which silanols to condense, and annealed the top, and r²SCAN+rVV10 then chose among several forms. For this record DFT relaxed all but the 34 held atoms of the slab's 101 (Si₂₉H₁₂O₆₀), in a periodic cell of 12.05 by 12.04 Å at 91° (1.45 nm²) that is 30 Å high.", "dft": "Plane-wave PAW DFT, with a cutoff of 540 eV (around which the plane waves fade out), the Γ point alone, Gaussian smearing of 0.01 eV and a dipole correction. Each gas is one molecule in a box, at the same cutoff. Structures were converged on r²SCAN+rVV10's own forces, to 0.03 eV/Å unless a doubt says otherwise, by our optimiser, in which a learned potential only chooses the next point. Each energy is then a single point with a search for lower electronic states, magnetic ones included. The values in HSE06-D3(BJ), optB88-vdW, rev-vdW-DF2 and ωB97M-V are such single points on r²SCAN+rVV10's structures, and not those methods' own minima or saddles.", "search_for_poses": "Poses of the whole molecule were proposed by the learned potential PET-MAD-S 1.6.0 and another learned potential, from 208 starts and by brief heating. DFT relaxed 6 of the lowest. The bound state is the lowest that stayed whole, of those and of the reactions' own starts, and a lower one may exist.", "search_for_reactions": "The sorts of reaction were chosen by rule, from the molecule's groups and the face's sites. Each was searched with the potential PET-MAD (PET-MAD-S 1.6, learned from r²SCAN without spin), with D3(BJ) added, from many docked starts at a few sites of each kind and from the lowest poses, by climbing from half-made bonds and by driving them. A second search with a learned potential proposed further paths. DFT followed the likeliest paths of the likeliest sorts, going by their tops and by how firmly their products are held. A product is its own path's, and a lower one may lie at another site. A saddle has a negative curvature in DFT, and was followed down on both sides. No barrier was searched for between the gas, the bound state and a path's own start, unless its outcome or doubts say so. A lower path, or another reaction altogether, may exist.", "warnings": "The optimiser's points go through the program's interface for dynamics, which can warn of a trajectory's energy whenever the search jumps to an unrelated structure. A real change of electronic state at a given structure shows against its single point, and is then listed as a doubt.", "states": "All of these are r²SCAN+rVV10's, unless a key names another method. An atom's number is its place in the cell, and a bonded neighbour is any atom within about 1.3 times the sum of the covalent radii, which at a saddle can be a mere contact. Energies count from the surface before the step, with any arriving gas far away. An imaginary wavenumber is from DFT's curvature along a direction that the optimiser's model gave, so its size is a lower limit. A slab's gap and edges are those of the whole thin slab at its k-points, surface states and underside included, so they aren't the material's own. Where a molecule has no bound empty level, its LUMO is a state of its box. The dipole is the whole cell's, and is positive where its positive end is on top. Lists of vibrations hold the other atoms still, and so can give a smaller imaginary one. Positions are those of the molecule and the atoms that hold it, with the vacuum along +z."}, "known_errors": ["This method's transition states missed our check against measurements: r²SCAN+rVV10 put 18 of 19, mostly of small molecules on silicon and metals, lower against the gas than experiments do, and was off by 0.38 eV on average (76% of their mean size, or 3.7 decades in a rate at 250 °C), and rev-vdW-DF2 by 0.30 eV (59%). A second check judged r²SCAN+rVV10's mean errors by pass marks that we fixed beforehand. Its measurements are mostly of small molecules, and its desorptions mostly of weakly bound ones, near 200 K. The 55 free-energy barriers to desorption from metals were 22% off, mostly too high, which passes, but is no better than guessing one value for all (rev-vdW-DF2 was 30% off, mostly too low, and misses). Without Au and Ag r²SCAN+rVV10's error is 32%, which would miss. The 31 on bare oxides and graphite were 18% off, which passes (rev-vdW-DF2 was 29% off, and misses). The 20 prefactors of desorption were 1.5 decades off, mostly too high, which only just passes, but is no better than guessing one value for all. The 16 free-energy barriers to a first reaction on metals were 26% off, mostly too low, which misses (rev-vdW-DF2 was 26% off, mostly too low, and misses). The 14 free-energy barriers to a layer's decomposition on metals were 51% off, mostly too high, which misses, and is no better than guessing one value for all (rev-vdW-DF2 was 50% off, and misses). The worst was four times too high, in a perfect layer that left its fragments no free site, and 3 more layers gave no value. The 10 chances that a precursor reacts at a collision were 4.2 decades off, too high in 8, which misses, and is no better than guessing one value for all (rev-vdW-DF2 was 4.0 decades off, too high in 8, and misses). About half of those references are our estimates from the dose that saturates a face, whereas the calculation is for its best site. The 12 chances that H₂ or CH₄ reacts at a collision with a metal were 1.6 decades off, too high in 12, which passes (rev-vdW-DF2 was 1.0 decades off, too high in 10, and passes). The 43 full layers' densities were 27% off, which misses. On metals the outcome was right for 42 of 43 molecules that react on heating, and 18 of 27 that leave whole, which misses. Another 5 of its slowest cases hadn't ended. No rate was checked for a precursor of Mo, Ru or Hf, on a native oxide, or for any precursor on a layer.", "In r²SCAN+rVV10, 39 bound states moved by 0.02 eV on average (1% of the binding), and by 0.2 eV at most. The tops of 34 fastest reactions moved by 0.11 eV (11% of the barrier): four were lower by 0.1 to 0.5 eV, and three were higher, the worst by 0.8 and 1.2 eV. Once a slower reaction's top fell by 0.5 eV, which made it the fastest. Both searches share their potentials and their rules for sites, so they can miss the same path.", "Outside the rates, energies are electronic ones, extrapolated to no smearing, with no zero-point, thermal or entropy terms and no spin–orbit coupling. They hold for this slab and coverage, and the slab's size wasn't varied for this case.", "The face is one ideal slab, without steps, defects or impurities other than any that its description names, and it carries one such molecule in each cell.", "These are calculated steps on ideal slabs, and no forecast of whether or where a film grows, even where the methods agree. A rule that we built on such steps called 22 of 50 published cases of selective deposition rightly (44%), where always saying “no selectivity” gets 25.", "The SiO₂ slab isn't in its lowest form. The values here count from the slab as it was prepared, unless they say otherwise."], "doubts": ["This is one patch of 1.5 nm² of one glass, whose sites differ from each other and from other patches'. It has strained small rings, and hollows about 5 Å deep."], "binding": {"value": {"quantity": "adsorption energy, which is negative where it binds. With its sign turned it's the barrier to desorption, if none lies in the way of adsorption", "eV": {"r²SCAN+rVV10": -0.96, "HSE06-D3(BJ)": -0.97, "optB88-vdW": -0.95, "rev-vdW-DF2": -0.78, "ωB97M-V": -0.99}, "agreement": "The slab's 5 methods with dispersion agree on the sign, and span 0.21 eV, or 22% of r²SCAN+rVV10's value."}, "relaxed_poses_above_the_lowest_in_r²SCAN+rVV10_eV": "0.00, 0.15, 0.17, 0.17, 0.19, 0.22. These are the relaxations' own energies, before any search for a lower magnetic state.", "held_by": "1 bond between its Mo and the face's O and 1 hydrogen bond between its Cl and the face's H", "shortest_distances_Å": {"its Mo to the face's O": 2.42, "its Cl to the face's H": 2.36}, "its_most_stretched_bond": "Mo–Cl, by 4%", "states": {"the surface alone": {"bonded_neighbours_Å": {"H93": "O92 0.96", "O98": "H99 0.98, Si74 1.59"}, "bader_charges_e": {"H93": 0.61, "O98": -1.49}, "gap_eV": {"r²SCAN+rVV10": 6.22, "HSE06-D3(BJ)": 7.34}, "band_edges_from_the_vacuum_eV": {"r²SCAN+rVV10": {"highest_filled": -8.15, "lowest_empty": -1.93}, "HSE06-D3(BJ)": {"highest_filled": -9.09, "lowest_empty": -1.75}}, "dipole_e_Å": -0.49}, "the free molecule": {"bonded_neighbours_Å": {"Mo102": "O103 1.65, Cl107 2.29, Cl104 2.29, Cl106 2.29, Cl105 2.29", "Cl107": "Mo102 2.29"}, "bader_charges_e": {"Mo102": 2.39, "Cl107": -0.44}, "homo_lumo_gap_eV": {"r²SCAN+rVV10": 1.66, "HSE06-D3(BJ)": 2.49}}, "the bound molecule": {"bonded_neighbours_Å": {"H93": "O92 0.97", "O98": "H99 1.00, Si74 1.63, Mo102 2.42", "Mo102": "O103 1.65, O98 2.42, Cl104 2.27, Cl106 2.29, Cl105 2.30, Cl107 2.39", "Cl107": "Mo102 2.39"}, "bader_charges_e": {"H93": 0.62, "O98": -1.5, "Mo102": 2.45, "Cl107": -0.55, "sum over the atoms from the gas": -0.02}, "gap_eV": {"r²SCAN+rVV10": 1.81, "HSE06-D3(BJ)": 2.64}, "dipole_e_Å": -0.71}}, "vibrations": {"method": "r²SCAN+rVV10, harmonic, with imaginary wavenumbers written as negative", "moving_atoms": "HCl4MoO2", "zero_point_energy_less_the_reactants_eV": 0.02, "wavenumbers_per_cm": [3051, 1228, 1046, 871, 753, 405, 391, 384, 358, 289, 277, 268, 255, 204, 180, 154, 137, 110, 92, 70, 64, 37, 28, 25]}, "positions_Å": "Si74 7.37 1.83 14.82; O92 11.18 0.76 15.84; H93 10.86 1.34 16.54; O98 7.30 2.78 16.14; H99 7.60 3.71 15.94; Mo102 7.55 2.37 18.51; O103 7.79 2.16 20.13; Cl104 5.33 1.90 18.35; Cl105 8.06 0.25 17.80; Cl106 7.13 4.63 18.51; Cl107 9.79 2.94 17.92"}, "reactions": [{"sort": "exchange of its Cl with the face's O–H", "equation": "O–H* + MoOCl₄ → O–MoOCl₃* + HCl", "outcome": "DFT's search first gave a path at whose start the molecule had already made an adduct with the face. DFT drove that back, to a minimum at about -0.38 eV in r²SCAN+rVV10, and the saddle on that way is the one given. The rest of the path has a saddle 0.15 eV lower in r²SCAN+rVV10, and any doubts or notes on a saddle are that part's. The other proposed paths weren't followed again. The product has a lower form, which a learned potential found and DFT relaxed, and the way to it wasn't calculated.", "doubts": ["Some of these results are doubtful; see the notes after them."], "values": [{"quantity": "barrier, from the bound molecule to the highest saddle", "eV": {"r²SCAN+rVV10": 0.66, "HSE06-D3(BJ)": 0.63, "optB88-vdW": 0.61, "rev-vdW-DF2": 0.58, "ωB97M-V": 0.68}, "agreement": "The slab's 5 methods with dispersion span 0.10 eV, or 15% of r²SCAN+rVV10's value."}, {"quantity": "energy of the highest saddle, from the reactants apart", "eV": {"r²SCAN+rVV10": -0.3, "HSE06-D3(BJ)": -0.34, "optB88-vdW": -0.33, "rev-vdW-DF2": -0.2, "ωB97M-V": -0.31}, "agreement": "The slab's 5 methods with dispersion agree on the sign, and span 0.14 eV, or 47% of r²SCAN+rVV10's value."}, {"quantity": "reaction energy with all the products on the surface, from the reactants apart", "eV": {"r²SCAN+rVV10": -0.47, "HSE06-D3(BJ)": -0.46, "optB88-vdW": -0.47, "rev-vdW-DF2": -0.32, "ωB97M-V": -0.42}, "agreement": "The slab's 5 methods with dispersion agree on the sign, and span 0.15 eV, or 32% of r²SCAN+rVV10's value."}, {"quantity": "reaction energy with the by-product in the gas, from the reactants apart", "eV": {"r²SCAN+rVV10": 0.03, "HSE06-D3(BJ)": -0.04, "optB88-vdW": -0.03, "rev-vdW-DF2": 0.08, "ωB97M-V": -0.06}, "agreement": "The slab's 5 methods with dispersion disagree on the sign, and span 0.14 eV."}, {"quantity": "the same, with the product in its settled form", "eV": {"r²SCAN+rVV10": -0.5, "HSE06-D3(BJ)": -0.54, "optB88-vdW": -0.5, "rev-vdW-DF2": -0.35, "ωB97M-V": -0.63}, "agreement": "The slab's 5 methods with dispersion agree on the sign, and span 0.28 eV, or 56% of r²SCAN+rVV10's value."}, {"quantity": "desorption energy of the by-product, which includes the surface's relaxation afterwards, with no barrier searched for", "eV": {"r²SCAN+rVV10": 0.5, "HSE06-D3(BJ)": 0.42, "optB88-vdW": 0.44, "rev-vdW-DF2": 0.4, "ωB97M-V": 0.36}, "agreement": "The slab's 5 methods with dispersion agree on the sign, and span 0.14 eV, or 28% of r²SCAN+rVV10's value."}], "states": [{"state": "the saddle", "lengths_Å": {"O98–Mo102": 3.18}, "imaginary_wavenumber_per_cm": 30, "bonded_neighbours_Å": {"O98": "H99 0.98, Si74 1.60", "Mo102": "O103 1.65, Cl104 2.24, Cl106 2.28, Cl105 2.29, Cl107 2.38"}, "bader_charges_e": {"O98": -1.5, "Mo102": 2.4}, "gap_eV": {"r²SCAN+rVV10": 1.65, "HSE06-D3(BJ)": 2.54}, "dipole_e_Å": -0.23}, {"state": "the path's end", "is": "a minimum", "energy_eV": -0.47, "lengths_Å": {"H97–Cl107": 1.4, "Mo102–O98": 1.93, "O96–H97": 1.41, "H99–O96": 0.97, "Mo102–Cl107": 3.13, "O98–H99": 1.81}, "bonded_neighbours_Å": {"O96": "H99 0.97, Si72 1.64", "H97": "Cl107 1.40", "O98": "Si74 1.62, Mo102 1.93", "H99": "O96 0.97", "Mo102": "O103 1.65, O98 1.93, Cl104 2.28, Cl105 2.29, Cl106 2.31", "Cl107": "H97 1.40"}, "bader_charges_e": {"O96": -1.43, "H97": 0.49, "O98": -1.4, "H99": 0.66, "Mo102": 2.52, "Cl107": -0.53}, "gap_eV": {"r²SCAN+rVV10": 2.07, "HSE06-D3(BJ)": 2.91}, "dipole_e_Å": -0.73}, {"state": "the surface after the step", "is": "a minimum", "lengths_Å": {"Mo102–O98": 1.91, "H99–O96": 0.97, "O98–H99": 1.79}, "bonded_neighbours_Å": {"O96": "H99 0.97, Si72 1.62", "O98": "Si74 1.63, Mo102 1.91", "H99": "O96 0.97", "Mo102": "O103 1.65, O98 1.91, Cl105 2.28, Cl104 2.28, Cl106 2.30"}, "bader_charges_e": {"O96": -1.48, "O98": -1.37, "H99": 0.64, "Mo102": 2.51}, "gap_eV": {"r²SCAN+rVV10": 2.0, "HSE06-D3(BJ)": 2.87}, "band_edges_from_the_vacuum_eV": {"r²SCAN+rVV10": {"highest_filled": -8.21, "lowest_empty": -6.21}, "HSE06-D3(BJ)": {"highest_filled": -8.84, "lowest_empty": -5.97}}, "dipole_e_Å": -0.56}, {"state": "the settled product", "bonded_neighbours_Å": {"O96": "H99 0.98, Si72 1.65, Mo102 2.38", "O98": "Si74 1.62, Mo102 1.87", "H99": "O96 0.98", "Mo102": "O103 1.65, O98 1.87, O96 2.38, Cl105 2.27, Cl104 2.29, Cl106 2.43"}, "bader_charges_e": {"O96": -1.46, "O98": -1.33, "H99": 0.64, "Mo102": 2.58}, "gap_eV": {"r²SCAN+rVV10": 2.17, "HSE06-D3(BJ)": 3.04}, "dipole_e_Å": -0.89}], "vibrations_at_its_top": {"method": "r²SCAN+rVV10, harmonic, with imaginary wavenumbers written as negative", "moving_atoms": "Cl4MoO", "zero_point_energy_less_the_reactants_eV": 0.01, "wavenumbers_per_cm": [1052, 426, 399, 379, 298, 281, 237, 219, 178, 170, 126, 84, 60, 52, 31, 18, 12, -29]}, "positions_Å": {"the saddle": "Si74 7.37 1.87 14.85; O96 8.36 5.11 15.62; H97 9.24 4.95 15.99; O98 7.27 2.80 16.15; H99 7.54 3.73 16.01; Mo102 8.09 2.05 19.13; O103 6.48 2.11 18.75; Cl104 8.27 1.06 21.13; Cl105 8.16 4.14 20.08; Cl106 8.57 0.10 18.03; Cl107 9.92 2.91 17.88", "the surface after the step": "Si74 7.40 1.80 14.82; O98 7.24 2.75 16.15; Mo102 6.74 2.62 17.98; O103 5.55 1.48 17.98; Cl104 6.93 3.14 20.20; Cl105 5.73 4.64 17.67; Cl106 8.70 1.43 18.23"}, "notes_on_the_results": {"doubts": ["Its top is that of an earlier step, on the one way that DFT traced back from its path's start, and another way might be lower."]}}, {"sort": "addition of the face's O–H to its oxo ligand", "equation": "O–H* + MoOCl₄ → O–MoCl₄(OH)*", "reacting_bonds": {"where_the_path's_search_began": "at an OH bonded to one Si, with the proton of a neighbour, an OH bonded to one Si", "bonds_to_form": ["H97–O103", "Mo102–O98"], "bonds_to_break": ["O96–H97"], "pairs_that_the_search_drew_together": ["H99–O96"], "bonds_free_to_break_or_stay": ["O98–H99"]}, "outcome": "One saddle was found on the path.", "doubts": ["Some of these results are doubtful; see the notes after them."], "values": [{"quantity": "barrier, from the bound molecule to the highest saddle", "eV": {"r²SCAN+rVV10": 0.85, "HSE06-D3(BJ)": 0.99, "optB88-vdW": 0.79, "rev-vdW-DF2": 0.76, "ωB97M-V": 1.23}, "agreement": "The slab's 5 methods with dispersion span 0.47 eV, or 55% of r²SCAN+rVV10's value."}, {"quantity": "energy of the highest saddle, from the reactants apart", "eV": {"r²SCAN+rVV10": -0.11, "HSE06-D3(BJ)": 0.01, "optB88-vdW": -0.16, "rev-vdW-DF2": -0.02, "ωB97M-V": 0.25}, "agreement": "The slab's 5 methods with dispersion disagree on the sign, and span 0.41 eV, or 373% of r²SCAN+rVV10's value."}, {"quantity": "reaction energy with all the products on the surface, from the reactants apart", "eV": {"r²SCAN+rVV10": -0.13, "HSE06-D3(BJ)": 0.01, "optB88-vdW": -0.2, "rev-vdW-DF2": -0.04, "ωB97M-V": 0.25}, "agreement": "The slab's 5 methods with dispersion disagree on the sign, and span 0.45 eV, or 346% of r²SCAN+rVV10's value."}], "states": [{"state": "the saddle", "is": "a saddle", "energy_eV": -0.11, "lengths_Å": {"H97–O103": 1.2, "Mo102–O98": 1.96, "O96–H97": 1.19, "H99–O96": 0.98, "O98–H99": 1.98}, "angles_deg": {"O96–H97–O103": 165, "H99–O98–Mo102": 114}, "imaginary_wavenumber_per_cm": 272, "bonded_neighbours_Å": {"O96": "H99 0.98, H97 1.19, Si72 1.69", "H97": "O96 1.19, O103 1.20", "O98": "Si74 1.62, Mo102 1.96", "H99": "O96 0.98", "Mo102": "O103 1.75, O98 1.96, Cl107 2.26, Cl105 2.27, Cl104 2.36, Cl106 2.45", "O103": "H97 1.20, Mo102 1.75"}, "bader_charges_e": {"O96": -1.39, "H97": 0.66, "O98": -1.39, "H99": 0.66, "Mo102": 2.55, "O103": -0.88, "sum over the atoms from the gas": -0.2}, "gap_eV": {"r²SCAN+rVV10": 1.73, "HSE06-D3(BJ)": 2.55}, "dipole_e_Å": -0.74}, {"state": "the path's end", "is": "a minimum", "energy_eV": -0.13, "lengths_Å": {"H97–O103": 1.06, "Mo102–O98": 1.92, "O96–H97": 1.4, "H99–O96": 0.97, "O98–H99": 2.27}, "bonded_neighbours_Å": {"O96": "H99 0.97, Si72 1.66", "H97": "O103 1.06", "O98": "Si74 1.62, Mo102 1.92", "H99": "O96 0.97", "Mo102": "O103 1.79, O98 1.92, Cl107 2.26, Cl105 2.27, Cl104 2.34, Cl106 2.44", "O103": "H97 1.06, Mo102 1.79"}, "bader_charges_e": {"O96": -1.4, "H97": 0.67, "O98": -1.35, "H99": 0.64, "Mo102": 2.56, "O103": -0.95, "sum over the atoms from the gas": -0.21}, "gap_eV": {"r²SCAN+rVV10": 1.8, "HSE06-D3(BJ)": 2.61}, "dipole_e_Å": -0.67}], "notes_on_the_results": {"doubts": ["Its product is only a shoulder just past the saddle, and no settled form of it was found."]}}], "rates": {"about": "Rates are by transition-state theory, from each named method's energies on r²SCAN+rVV10's structures, with a value for each temperature. The spread is the range of the methods' logarithms. rev-vdW-DF2 and optB88-vdW are close kin, so their agreement shows little. Gases are ideal, with their translation, rigid rotation, symmetry number and spin. Calculated vibrations are r²SCAN+rVV10's harmonic ones, of the whole molecule and of the surface's light atoms that it engages. A small imaginary one counts as real, and any under 50 cm⁻¹ is raised to that. Estimated vibrations come from a rule of ours, which turns a gas's rigid motions into soft vibrations and is fitted to calculated ones, so their prefactors are only typical ones. On 919 calculated states, most of them outside that fit, it misses the free energy's thermal part by 12% on average (about 13-fold in a rate at 280 °C), and by far more with bulky ligands, so it's shifted to match a like calculated state where there is one. Every site is taken to cover 0.2 nm², to match the calculated one, to ignore its neighbours and to trap each molecule that strikes it while it's empty. Desorption follows from that by detailed balance. “At once” marks a constant over kT/h, about 10¹³ s⁻¹, where this theory fails and no spread is given. A reaction's rate is how fast an unreacted site is converted for good, if that were its only reaction. A product can fall back until its by-product leaves, or until a further step uses it up, which is assumed to take a second. Only the time that a site spends unreacted is counted, so a rate can exceed that step's. The rate includes the wait for a molecule, so it can't exceed the collisions, and methods that all reach that limit may still differ on the barrier. Tunnelling, other conformers and a weakly bound molecule's free gliding are left out, so the spread isn't the whole error. These are single steps on an ideal face, and not rates of growth.", "celsius": [150, 250, 350, 450], "gas_pressure_Pa": 10, "log10_collisions_with_a_site_per_second": [4.2, 4.2, 4.1, 4.1], "the_whole_molecule": {"vibrations": "calculated", "entropy_of_adsorption_J_per_mol_K_at_250_C_and_1_bar": -181, "desorption": {"log10_prefactor_per_second_at_250_C": 17.4, "arrhenius_activation_energy_eV_at_250_C": {"r²SCAN+rVV10": 0.86, "rev-vdW-DF2": 0.68, "optB88-vdW": 0.85, "HSE06-D3(BJ)": 0.87, "ωB97M-V": 0.89}, "log10_rate_constant_per_second": {"r²SCAN+rVV10": [7.2, 9.2, 10.5, 11.4], "rev-vdW-DF2": [9.3, 10.9, 11.9, 12.7], "optB88-vdW": [7.3, 9.3, 10.6, 11.5], "HSE06-D3(BJ)": [7.0, 9.0, 10.4, 11.3], "ωB97M-V": [6.8, 8.9, 10.2, 11.2], "spread": [2.5, 2.0, 1.7, 1.5]}}, "log10_share_of_sites_taken_if_it_did_not_react": {"r²SCAN+rVV10": [-3.0, -5.0, -6.3, -7.3], "rev-vdW-DF2": [-5.1, -6.7, -7.8, -8.6], "optB88-vdW": [-3.1, -5.1, -6.4, -7.4], "HSE06-D3(BJ)": [-2.8, -4.9, -6.2, -7.2], "ωB97M-V": [-2.6, -4.7, -6.1, -7.1], "spread": [2.5, 2.0, 1.7, 1.5]}}, "reactions": [{"equation": "O–H* + MoOCl₄ → O–MoOCl₃* + HCl", "vibrations": "calculated", "over_its_transition_state_from_the_bound_molecule": {"log10_prefactor_per_second_at_250_C": 12.9, "arrhenius_activation_energy_eV_at_250_C": {"r²SCAN+rVV10": 0.68, "rev-vdW-DF2": 0.59, "optB88-vdW": 0.62, "HSE06-D3(BJ)": 0.64, "ωB97M-V": 0.69}, "log10_rate_constant_per_second": {"r²SCAN+rVV10": [4.9, 6.4, 7.5, 8.2], "rev-vdW-DF2": [5.9, 7.3, 8.2, 8.8], "optB88-vdW": [5.5, 6.9, 7.9, 8.6], "HSE06-D3(BJ)": [5.3, 6.8, 7.8, 8.5], "ωB97M-V": [4.7, 6.3, 7.4, 8.1], "spread": [1.2, 1.0, 0.8, 0.7]}}, "log10_reverse_rate_constant_per_second": {"r²SCAN+rVV10": [9.0, 9.7, 10.2, 10.5], "rev-vdW-DF2": [9.7, 10.3, 10.6, 10.9], "optB88-vdW": [9.5, 10.1, 10.5, 10.8], "HSE06-D3(BJ)": [9.8, 10.3, 10.7, 10.9], "ωB97M-V": [9.8, 10.3, 10.7, 11.0], "spread": [0.8, 0.6, 0.5, 0.5]}, "desorption_of_its_by_product": {"log10_prefactor_per_second_at_250_C": 15.9, "arrhenius_activation_energy_eV_at_250_C": {"r²SCAN+rVV10": 0.45, "rev-vdW-DF2": 0.35, "optB88-vdW": 0.4, "HSE06-D3(BJ)": 0.37, "ωB97M-V": 0.31}, "log10_rate_constant_per_second": {"r²SCAN+rVV10": [10.4, 11.5, 12.2, 12.7], "rev-vdW-DF2": [11.7, 12.5, 13.0, "at once"], "optB88-vdW": [11.1, 12.1, 12.7, 13.1], "HSE06-D3(BJ)": [11.4, 12.3, 12.9, "at once"], "ωB97M-V": [12.1, 12.8, "at once", "at once"], "spread": [1.7, 1.3, null, null]}}, "log10_chance_that_a_colliding_molecule_reacts_before_it_leaves": {"r²SCAN+rVV10": [-2.3, -2.7, -3.0, -3.2], "rev-vdW-DF2": [-3.4, -3.6, -3.8, -3.8], "optB88-vdW": [-1.8, -2.4, -2.7, -2.9], "HSE06-D3(BJ)": [-1.7, -2.3, -2.6, -2.8], "ωB97M-V": [-2.1, -2.6, -2.9, -3.1], "spread": [1.7, 1.3, 1.2, 1.0]}, "log10_rate_per_site_per_second_if_it_were_the_only_reaction": {"r²SCAN+rVV10": [1.9, 1.4, 1.1, 0.9], "rev-vdW-DF2": [0.8, 0.5, 0.4, 0.3], "optB88-vdW": [2.4, 1.8, 1.4, 1.2], "HSE06-D3(BJ)": [2.5, 1.9, 1.5, 1.3], "ωB97M-V": [2.1, 1.6, 1.2, 1.0], "spread": [1.7, 1.4, 1.1, 1.0]}}, {"equation": "O–H* + MoOCl₄ → O–MoCl₄(OH)*", "note": "By r²SCAN+rVV10 at 150 °C its product mostly falls back, so its rate rests on the assumed further step, and would be higher if that is quicker.", "vibrations": "calculated and estimated", "over_its_transition_state_from_the_bound_molecule": {"log10_prefactor_per_second_at_250_C": 12.3, "log10_rate_constant_per_second": {"r²SCAN+rVV10": [4.2, 5.8, 6.8, 7.6], "rev-vdW-DF2": [5.3, 6.6, 7.5, 8.2], "optB88-vdW": [5.0, 6.4, 7.3, 8.0], "HSE06-D3(BJ)": [2.6, 4.5, 5.7, 6.6], "ωB97M-V": [-0.3, 2.1, 3.7, 4.9], "spread": [5.6, 4.5, 3.8, 3.3]}}, "log10_rate_per_site_per_second_if_it_were_the_only_reaction": {"r²SCAN+rVV10": [-11.7, -12.2, -12.5, -12.8], "rev-vdW-DF2": [-12.7, -13.0, -13.2, -13.4], "optB88-vdW": [-10.9, -11.5, -12.0, -12.3], "HSE06-D3(BJ)": [-13.3, -13.5, -13.6, -13.7], "ωB97M-V": [-16.2, -15.8, -15.6, -15.4], "spread": [5.3, 4.3, 3.6, 3.1]}}]}, "run_times": ["placing of the adsorbate's starts, by geometry alone: 3 s on 4 vCPUs (AMD EPYC).", "relaxations with a learned potential, and not DFT, 2 runs (107 atoms): 1 to 30 s each on one shared H100.", "anneals by molecular dynamics, and relaxations with a learned potential, and not DFT, 3 runs (105 to 107 atoms): 30 to 67 s each on one shared H100.", "search for poses with the learned potential PET-MAD-S 1.6.0 and D3 (107 atoms): 1,635 s on 16 vCPUs (AMD EPYC).", "r²SCAN+rVV10 relaxation, with the learned potential PET-MAD choosing the steps, 12 runs (101 to 107 atoms): 36 to 105 s each on 16 vCPUs (AMD EPYC, Intel Xeon).", "r²SCAN+rVV10 single point, with a search for lower electronic states, 14 runs (101 to 107 atoms): 43 to 143 s each on 16 vCPUs (AMD EPYC).", "r²SCAN+rVV10 relaxation of a molecule in the DFT code, with the learned potential PET-MAD choosing the steps, 2 runs (2 to 6 atoms): 16 to 19 s each on 8 vCPUs (AMD EPYC).", "r²SCAN+rVV10 single point of a molecule in the DFT code, with a search for lower electronic states, 2 runs (2 to 6 atoms): 18 to 23 s each on 8 vCPUs (AMD EPYC).", "search for the step's paths with the learned potential PET-MAD and D3(BJ), 2 runs (107 atoms): 2,779 to 6,412 s each on 16 vCPUs (AMD EPYC).", "first guesses at the step's saddles with the learned potential PET-MAD and D3(BJ), 2 runs (107 atoms): 267 to 296 s each on 16 vCPUs (AMD EPYC, Intel Xeon).", "searches for saddles and their ends with a learned potential, and not DFT, 6 runs (107 atoms): 30 to 202 s each on one shared H100.", "turning groups about their bonds, with no energies, 2 runs: 2 s each on 4 vCPUs (AMD EPYC).", "checks of the proposed structures with the learned potential PET-MAD and D3(BJ), 2 runs (107 atoms): 353 to 395 s each on 8 vCPUs (Intel Xeon).", "r²SCAN+rVV10 search for saddles and their ends in the DFT code, with the learned potential PET-MAD choosing the steps, 3 runs (107 atoms): 755 to 1,138 s each on 16 vCPUs (AMD EPYC).", "rev-vdW-DF2 single point, with a search for lower electronic states, 4 runs (101 to 107 atoms): 30 to 36 s each on 16 vCPUs (AMD EPYC).", "optB88-vdW single point, with a search for lower electronic states, 4 runs (101 to 107 atoms): 28 to 54 s each on 16 vCPUs (AMD EPYC).", "HSE06-D3(BJ) single point, with a search for lower electronic states, 3 runs (101 to 107 atoms): 16 to 18 s each on one H200.", "ωB97M-V single point, with a search for lower electronic states, 3 runs (101 to 107 atoms): 29 to 36 s each on one H200.", "rev-vdW-DF2 single point of a molecule in the DFT code, with a search for lower electronic states, 2 runs (2 to 6 atoms): 17 to 56 s each on 8 vCPUs (AMD EPYC, Intel Xeon).", "optB88-vdW single point of a molecule in the DFT code, with a search for lower electronic states, 2 runs (2 to 6 atoms): 15 to 19 s each on 8 vCPUs (AMD EPYC).", "HSE06-D3(BJ) single point of a molecule in the DFT code, with a search for lower electronic states, 2 runs (2 to 6 atoms): 16 to 29 s each on 8 vCPUs (AMD EPYC).", "ωB97M-V single point of a molecule in the DFT code, with a search for lower electronic states, 2 runs (2 to 6 atoms): 36 to 63 s each on 8 vCPUs (AMD EPYC).", "rev-vdW-DF2 single points on 4 structures in the DFT code, with a search for lower electronic states (107 atoms): 145 s on 16 vCPUs (AMD EPYC).", "optB88-vdW single points on 4 structures in the DFT code, with a search for lower electronic states (107 atoms): 173 s on 16 vCPUs (AMD EPYC).", "HSE06-D3(BJ) single points on 4 structures in the DFT code, with a search for lower electronic states (107 atoms): 56 s on one H200.", "ωB97M-V single points on 4 structures in the DFT code, with a search for lower electronic states (107 atoms): 131 s on one H200.", "rev-vdW-DF2 single points on 3 structures in the DFT code, with a search for lower electronic states (107 atoms): 99 s on 16 vCPUs (AMD EPYC).", "optB88-vdW single points on 3 structures in the DFT code, with a search for lower electronic states (107 atoms): 112 s on 16 vCPUs (AMD EPYC).", "HSE06-D3(BJ) single points on 3 structures in the DFT code, with a search for lower electronic states (107 atoms): 40 s on one H200.", "ωB97M-V single points on 3 structures in the DFT code, with a search for lower electronic states (107 atoms): 97 s on one H200.", "r²SCAN+rVV10 force constants by finite differences in the DFT code, 7 runs (101 to 107 atoms): 93 to 637 s each on 16 vCPUs (AMD EPYC).", "r²SCAN+rVV10 force constants by finite differences in the DFT code, 2 runs (2 to 6 atoms): 40 to 155 s each on 8 vCPUs (AMD EPYC).", "HSE06-D3(BJ) single point, with a search for lower electronic states (107 atoms): 220 s on 16 vCPUs (AMD EPYC).", "ωB97M-V single point, with a search for lower electronic states (107 atoms): 782 s on 16 vCPUs (AMD EPYC)."]}